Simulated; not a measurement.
{"title": "Si₄H₁₀(g) → Si₂H₅* + Si₂H₅*, at two neighbouring rebonded atoms at a step's foot (bare Si and bare Si) on otherwise H-covered Si(001)-2×1 with rebonded SB steps", "sort": "dissociative adsorption", "process": "epitaxy on Si from the vapour, or its doping, pretreatment or contamination", "equation": "Si₄H₁₀(g) → Si₂H₅* + Si₂H₅*", "surface": "H-covered Si(001)-2×1 with rebonded SB steps: a strip of the top layer, three dimers long, that repeats every eight surface spacings. The steps cross its dimer rows, and the lower terrace's first atoms are bonded to their edges. Each dangling bond bears H, except at the reacting site. The site is two neighbouring rebonded atoms at a step's foot (Si and Si), which are bare. What it costs to uncover a site isn't counted. In the equation, * marks a group on the surface.", "molecules": ["n-tetrasilane"], "series": [{"series": "dissociative adsorption, as the face changes (reaction: Si₄H₁₀(g) → Si₂H₅* + Si₂H₅*; crystal: Si; cover of the other sites: H)", "what_changes": "the face", "here": "(001)-2×1 with rebonded SB steps, at two neighbouring rebonded atoms at a step's foot (bare Si and bare Si)"}, {"series": "dissociative adsorption, as the reaction changes (crystal: Si; face: (001)-2×1 with rebonded SB steps; cover of the other sites: H; at two neighbouring rebonded atoms at a step's foot (bare Si and bare Si))", "what_changes": "the reaction", "here": "Si₄H₁₀(g) → Si₂H₅* + Si₂H₅*"}], "method": {"slab": "The slab has 7 atomic layers, and was built at the bulk's r²SCAN+rVV10 lattice constants. Its lowest two layers are held, as is the underside's ending of H. The top's reconstruction and cover were chosen, and weren't tested against others. For this record DFT relaxed all but the 128 held atoms of the slab's 294 (Si₂₀₄H₉₀), in a periodic cell of 15.37 by 30.75 Å at 90° (4.73 nm²) that is 25 Å high.", "dft": "Plane-wave PAW DFT in our DFT code, with a cutoff of 510 eV (around which the plane waves fade out), the single k-point (0.25, 0.25), Gaussian smearing of 0.02 eV and a dipole correction. Each gas is one molecule in a box, at the same cutoff. Structures were converged on r²SCAN+rVV10's own forces, to 0.03 eV/Å unless a doubt says otherwise, by our optimiser, in which a learned potential only chooses the next point. Each energy is then a single point with a search for lower electronic states, magnetic ones included. The values in HSE06-D3(BJ), rev-vdW-DF2 and RPBE are such single points on r²SCAN+rVV10's structures, and not those methods' own minima or saddles. RPBE has no dispersion term, so can put a state that dispersion binds, as it does a large adsorbed molecule, far too high.", "search": "Paths were searched with the potential PET-MAD (PET-MAD-S 1.6, learned from r²SCAN without spin), with D3(BJ) added. From 2 choices of reacting atoms it relaxed 112 poses with the bonds half made, tried to climb from 21 of them to saddles, and drove the bonds from 10 other starts, and found 6 paths, repeats included. 4 of the lowest paths were then tried in DFT. The record gives one that runs downhill from the gas if there is one, and otherwise the lowest, preferring those without side reactions. Each saddle has a negative curvature in DFT, and was followed down on both sides. A lower path, or another reaction altogether, may exist. Any barrier between the gas and the path's start wasn't searched for in DFT.", "zero_point_terms": "They are harmonic, from the vibrations of 15 atoms at and around the reacting bonds, with all the others held. Each is for r²SCAN+rVV10's own states, and needn't suit a method whose value is between others. None is given for a value whose free molecule isn't wholly among those atoms. "}, "known_errors": ["This sort of step missed our check against measurements. Against 3 measured activation energies of hydrides' and HCl's sticking on Si(001) and Ge(001), with zero-point terms added and the lowest of our mechanisms for each, r²SCAN+rVV10 was off by 0.33 eV on average (98% of their mean size), and too low in each. On the same structures the error was 0.26 eV (77%) in HSE06-D3(BJ), 0.21 eV (62%) in rev-vdW-DF2, 0.19 eV (57%) in RPBE. An apparent activation energy of sticking is only a rough measure of the saddle's energy from the gas.", "In 94 random steps of this kind, a second search with two to four times the tries found a path more than 0.1 eV lower, or one with no barrier, in 6, where barriers averaged 1.0 eV. Six slower ones hadn't ended, and neither search can find a mechanism that wasn't among its routes.", "On our structures, mostly of non-metals, VASP's single points repeated 133 of r²SCAN+rVV10's barriers to 0.008 eV on average (1% of their mean size), and 159 reaction energies to 0.012 eV (1%). A finer k-mesh moved such values by under 0.01 eV on average (under 1%), and by 0.17 eV at most.", "Energies are electronic ones, extrapolated to no smearing, with no zero-point, thermal or entropy terms and no spin–orbit coupling. They hold for this slab and coverage, and the slab's size wasn't varied for this case."], "doubts": ["Some of these results are doubtful; see the notes after them."], "reacting_bonds": {"site_and_mechanism": "Si₂H₅ goes to a surface Si atom and Si₂H₅ to the other", "bonds_to_form": ["Si295–Si24", "Si296–Si23"], "bonds_to_break": ["Si295–Si296"]}, "outcome": "One saddle was found on the path.", "values": [{"quantity": "barrier", "definition": "The energy of the saddle less that of the adsorbed complex. The path itself starts 0.10 eV above the latter, and no barrier between those two was calculated.", "eV": {"r²SCAN+rVV10": 0.32, "HSE06-D3(BJ)": 0.35, "rev-vdW-DF2": 0.32, "RPBE": 0.31}, "agreement": "The slab's 3 methods with dispersion span 0.03 eV, or 9% of r²SCAN+rVV10's value.", "zero_point_term_to_add_eV": {"r²SCAN+rVV10": 0.0}}, {"quantity": "saddle's energy from the gas", "definition": "The energy of the saddle less that of the reactants apart. It's negative where the saddle lies below the gas's level.", "eV": {"r²SCAN+rVV10": -0.37, "HSE06-D3(BJ)": -0.69, "rev-vdW-DF2": -0.61, "RPBE": 0.51}, "agreement": "The slab's 3 methods with dispersion agree on the sign, and span 0.32 eV, or 86% of r²SCAN+rVV10's value. RPBE, without dispersion, has the opposite sign to r²SCAN+rVV10."}, {"quantity": "reverse barrier", "definition": "The energy of the saddle less that of the path's end.", "eV": {"r²SCAN+rVV10": 2.43, "HSE06-D3(BJ)": 2.47, "rev-vdW-DF2": 2.21, "RPBE": 2.12}, "agreement": "The slab's 3 methods with dispersion span 0.26 eV, or 11% of r²SCAN+rVV10's value.", "zero_point_term_to_add_eV": {"r²SCAN+rVV10": -0.06}}, {"quantity": "largest rise", "definition": "Each method's own largest rise from one state to a later one, between the reactants and the products, among the states that it calculated. In r²SCAN+rVV10 it's from the adsorbed complex to the saddle.", "eV": {"r²SCAN+rVV10": 0.32, "HSE06-D3(BJ)": 0.35, "rev-vdW-DF2": 0.32, "RPBE": 0.51}, "agreement": "The slab's 3 methods with dispersion span 0.03 eV, or 9% of r²SCAN+rVV10's value.", "zero_point_term_to_add_eV": {"r²SCAN+rVV10": 0.0}}, {"quantity": "adsorption energy", "definition": "The energy of the adsorbed complex less that of the reactants apart. It's negative where the gas binds, before it reacts. Only places near the reacting sites were searched.", "eV": {"r²SCAN+rVV10": -0.69, "HSE06-D3(BJ)": -1.04, "rev-vdW-DF2": -0.94, "RPBE": 0.2}, "agreement": "The slab's 3 methods with dispersion agree on the sign, and span 0.35 eV, or 51% of r²SCAN+rVV10's value. RPBE, without dispersion, has the opposite sign to r²SCAN+rVV10."}, {"quantity": "reaction energy", "definition": "The energy of the path's end less that of the reactants apart. It's negative where the step releases energy. The product is the minimum in which this path ends, and may not be the lowest.", "eV": {"r²SCAN+rVV10": -2.8, "HSE06-D3(BJ)": -3.16, "rev-vdW-DF2": -2.82, "RPBE": -1.61}, "agreement": "The slab's 3 methods with dispersion agree on the sign, and span 0.36 eV, or 13% of r²SCAN+rVV10's value. RPBE, without dispersion, has the same sign as r²SCAN+rVV10."}, {"quantity": "reaction energy to the lowest product found", "definition": "The same equation's energy, to the lowest product of a separate search over sites and conformers, which a learned potential proposed and DFT relaxed. No path to that product was calculated. This case's series take this value. Its route or site, before it relaxed: Si₂H₅ goes to a surface Si atom and Si₂H₅ to the other. In it Si23 is bonded to Si296, Si55, Si54 and Si27; Si24 is bonded to Si295, Si55, Si56 and Si28; Si295 is bonded to H307, H308, Si24 and Si303; Si296 is bonded to H302, H301, Si297 and Si23.", "eV": {"r²SCAN+rVV10": -2.99, "HSE06-D3(BJ)": -3.35, "rev-vdW-DF2": -3.01, "RPBE": -1.84}, "agreement": "The slab's 3 methods with dispersion agree on the sign, and span 0.36 eV, or 12% of r²SCAN+rVV10's value. RPBE, without dispersion, has the same sign as r²SCAN+rVV10."}], "notes": ["Where two minima follow each other on the path, the saddle between them wasn't located. They can differ in conformation or in bonding.", "No rate is given, since the barrier or the vibrations that were calculated don't support one.", "HSE06-D3(BJ)'s values are less sure, since the program warned of the saddle (dispersion reference change)."], "states": {"about": "All of these are r²SCAN+rVV10's, unless a key names another method. An atom's number is its place in the cell, and a bonded neighbour is any atom within about 1.3 times the sum of the covalent radii, which at a saddle can be a mere contact. Energies count from the surface before the step, with any arriving gas far away. An imaginary wavenumber is from DFT's curvature along a direction that the optimiser's model gave, so its size is a lower limit. Stiff vibrations are the harmonic ones above 1300 cm⁻¹, of the atoms around the reacting bonds alone. Bader's charges are left out where their basins were doubtful, and on a slab with covalent bonds between like atoms, where their signs can mislead. Löwdin's are on another scale, and are too positive by the electrons that their orbitals miss, as their mean shows. Atoms' moments are Hirshfeld's. A slab's gap and edges are those of the whole thin slab at its k-points, surface states and underside included, so they aren't the material's own. Those points omit Γ, so they can overstate even the slab's gap, and serve only to compare states. Where a molecule has no bound empty level, its LUMO is a state of its box. The dipole is the whole cell's, and is positive where its positive end is on top.", "in_order": [{"state": "the surface before the step", "is": "a minimum", "bonded_neighbours_Å": {"Si23": "Si55 2.37, Si54 2.38, Si27 2.50", "Si24": "Si55 2.37, Si56 2.38, Si28 2.50"}, "loewdin_charges_e": {"Si23": 0.04, "Si24": 0.04, "mean of all atoms": 0.04}, "moments_muB": {"cell": 0.0, "Si24": -0.59, "Si23": 0.59}, "gap_eV": {"r²SCAN+rVV10": 1.2, "HSE06-D3(BJ)": 1.56}, "band_edges_from_the_vacuum_eV": {"r²SCAN+rVV10": {"highest_filled": -5.09, "lowest_empty": -3.89}, "HSE06-D3(BJ)": {"highest_filled": -5.27, "lowest_empty": -3.71}}, "dipole_e_Å": 0.45}, {"state": "the arriving gas", "is": "a molecule of Si₄H₁₀", "lengths_Å": {"Si295–Si296": 2.34}, "stiff_vibrations_per_cm": [2191, 2192, 2194, 2203], "bonded_neighbours_Å": {"Si295": "H307 1.49, H308 1.49, Si303 2.34, Si296 2.34", "Si296": "H301 1.49, H302 1.49, Si297 2.34, Si295 2.34"}, "loewdin_charges_e": {"Si295": 0.24, "Si296": 0.24, "mean of all atoms": 0.05}, "homo_lumo_gap_eV": {"r²SCAN+rVV10": 5.79, "HSE06-D3(BJ)": 6.35}}, {"state": "the adsorbed complex", "is": "a minimum off the path, the lowest that was found with the gas whole, which may lie at another site", "energy_eV": -0.69, "lengths_Å": {"Si295–Si296": 2.33, "H307–Si24": 1.71, "Si295–Si24": 3.23}, "stiff_vibrations_per_cm": [1714, 2138, 2166, 2218], "bonded_neighbours_Å": {"Si24": "H307 1.71, Si55 2.36, Si56 2.39, Si28 2.49", "Si295": "H308 1.48, H307 1.61, Si296 2.33, Si303 2.34", "Si296": "H301 1.49, H302 1.50, Si295 2.33, Si297 2.34", "H307": "Si295 1.61, Si24 1.71"}, "loewdin_charges_e": {"Si24": 0.24, "Si295": 0.34, "Si296": 0.24, "H307": -0.1, "mean of all atoms": 0.04}, "gap_eV": {"r²SCAN+rVV10": 0.98, "HSE06-D3(BJ)": 1.34}, "dipole_e_Å": 0.72, "other_bonds_since_the_reactants": "Si24–H307 formed"}, {"state": "the path's start", "is": "a minimum", "energy_eV": -0.59, "lengths_Å": {"Si295–Si24": 4.09, "Si296–Si23": 3.47, "Si295–Si296": 2.35}}, {"state": "the saddle", "is": "a saddle", "energy_eV": -0.37, "lengths_Å": {"Si295–Si24": 3.25, "Si296–Si23": 2.81, "Si295–Si296": 2.36}, "angles_deg": {"Si296–Si295–Si24": 83, "Si295–Si296–Si23": 81}, "imaginary_wavenumber_per_cm": 109, "stiff_vibrations_per_cm": [2130, 2159, 2163, 2193], "bonded_neighbours_Å": {"Si23": "Si55 2.36, Si54 2.39, Si27 2.51, Si296 2.81", "Si24": "Si55 2.37, Si56 2.41, Si28 2.52", "Si295": "H308 1.49, H307 1.49, Si303 2.36, Si296 2.36", "Si296": "H302 1.49, H301 1.49, Si295 2.36, Si297 2.39, Si23 2.81"}, "loewdin_charges_e": {"Si23": 0.06, "Si24": -0.03, "Si295": 0.25, "Si296": 0.21, "mean of all atoms": 0.04}, "moments_muB": {"cell": 0.0, "Si24": -0.27, "Si23": 0.2}, "gap_eV": {"r²SCAN+rVV10": 0.84, "HSE06-D3(BJ)": 1.13}, "dipole_e_Å": 0.48}, {"state": "intermediate 1", "is": "a minimum", "energy_eV": -2.79, "lengths_Å": {"Si295–Si24": 2.34, "Si296–Si23": 2.36, "Si295–Si296": 4.75}, "stiff_vibrations_per_cm": [2167, 2168, 2193, 2200], "bonded_neighbours_Å": {"Si23": "Si296 2.36, Si55 2.39, Si54 2.40, Si27 2.52", "Si24": "Si295 2.34, Si55 2.40, Si56 2.40, Si28 2.51", "Si295": "H307 1.49, H308 1.49, Si24 2.34, Si303 2.35", "Si296": "H301 1.49, H302 1.49, Si297 2.34, Si23 2.36"}, "loewdin_charges_e": {"Si23": 0.03, "Si24": 0.04, "Si295": 0.24, "Si296": 0.23, "mean of all atoms": 0.04}, "gap_eV": {"r²SCAN+rVV10": 1.43, "HSE06-D3(BJ)": 1.86}, "dipole_e_Å": 0.5}, {"state": "the path's end", "is": "a minimum", "energy_eV": -2.8, "lengths_Å": {"Si295–Si24": 2.34, "Si296–Si23": 2.36, "Si295–Si296": 4.83}, "stiff_vibrations_per_cm": [2149, 2171, 2191, 2199], "bonded_neighbours_Å": {"Si23": "Si296 2.36, Si55 2.39, Si54 2.40, Si27 2.53", "Si24": "Si295 2.34, Si55 2.40, Si56 2.40, Si28 2.51", "Si295": "H307 1.49, H308 1.49, Si24 2.34, Si303 2.34", "Si296": "H301 1.49, H302 1.49, Si297 2.34, Si23 2.36"}, "loewdin_charges_e": {"Si23": 0.03, "Si24": 0.04, "Si295": 0.24, "Si296": 0.24, "mean of all atoms": 0.04}, "gap_eV": {"r²SCAN+rVV10": 1.42, "HSE06-D3(BJ)": 1.85}, "dipole_e_Å": 0.5}]}, "structures": {"about": "Positions in Å of the reacting groups and the atoms that hold them, with the vacuum along +z. The slab is periodic in its plane, so two bonded atoms may be printed a cell apart. The minima and saddles are r²SCAN+rVV10's.", "the path's start": "Si23 7.71 10.66 13.67; Si24 11.51 10.65 13.69; Si27 7.74 13.16 13.55; Si28 11.47 13.15 13.56; Si54 5.76 9.87 12.55; Si55 9.61 9.83 12.53; Si56 13.46 9.87 12.55; Si295 8.87 10.51 16.81; Si296 8.54 8.30 16.07; Si297 9.24 6.85 17.77; H298 9.00 5.42 17.44; H299 10.69 7.05 17.99; H300 8.52 7.17 19.03; H301 7.10 8.08 15.75; H302 9.34 8.00 14.85; Si303 6.84 11.54 17.35; H304 7.07 12.89 17.95; H305 5.96 11.70 16.17; H306 6.13 10.70 18.35; H307 9.68 10.46 18.07; H308 9.68 11.32 15.85", "the saddle": "Si23 7.76 10.63 13.65; Si24 11.46 10.62 13.77; Si27 7.74 13.14 13.55; Si28 11.48 13.14 13.55; Si54 5.77 9.86 12.57; Si55 9.64 9.86 12.45; Si56 13.42 9.86 12.59; Si295 9.63 11.07 16.42; Si296 8.68 9.01 15.75; Si297 9.84 7.87 17.50; H298 9.32 6.48 17.61; H299 11.28 7.83 17.12; H300 9.70 8.55 18.81; H301 7.25 8.80 16.12; H302 9.12 8.16 14.60; Si303 7.84 11.63 17.84; H304 8.18 12.83 18.65; H305 6.66 11.95 16.99; H306 7.48 10.52 18.76; H307 10.86 10.92 17.24; H308 9.72 12.25 15.52", "the path's end": "Si23 7.68 10.58 13.77; Si24 11.53 10.65 13.76; Si27 7.74 13.11 13.60; Si28 11.48 13.15 13.55; Si54 5.76 9.89 12.51; Si55 9.61 9.84 12.58; Si56 13.46 9.88 12.54; Si295 11.92 10.31 16.04; Si296 7.19 9.39 15.75; Si297 8.86 7.99 16.61; H298 8.24 6.81 17.26; H299 9.75 7.52 15.52; H300 9.69 8.69 17.62; H301 6.64 10.26 16.82; H302 6.09 8.46 15.34; Si303 10.38 11.52 17.32; H304 10.78 12.95 17.30; H305 9.02 11.43 16.75; H306 10.34 11.07 18.74; H307 12.05 8.89 16.44; H308 13.25 10.96 16.26"}, "notes_on_the_results": {"doubts": ["Another proposed path, which might be lower, came to nothing in DFT. It reacted in another way first.", "One of the potential's lowest adsorbed complexes reacted as DFT relaxed it, by this step or another, so there may be a way with no barrier, or a deeper well before the saddle."]}, "run_times": ["relaxations with the learned potential PET-MAD and D3(BJ) (294 atoms): 71 s on 8 vCPUs (AMD EPYC).", "r²SCAN+rVV10 relaxation in our DFT code, with the learned potential PET-MAD choosing the steps, 5 runs (294 atoms): 147 to 1,146 s each on 16 vCPUs (AMD EPYC, Intel Xeon).", "a run of our DFT code that needed more memory, 7 runs (294 to 308 atoms): 165 to 494 s each on 16 vCPUs (AMD EPYC, AMD EPYC 9755, Intel Xeon).", "r²SCAN+rVV10 single point in our DFT code, with a search for lower electronic states, 15 runs (294 to 308 atoms): 288 to 1,097 s each on 32 vCPUs (AMD EPYC, AMD EPYC 9755, Intel Xeon, Intel Xeon 6975P-C).", "search for the step's paths with the learned potential PET-MAD and D3(BJ) (308 atoms): 7,464 s on 16 vCPUs (Intel Xeon).", "r²SCAN+rVV10 relaxation of a molecule in our DFT code, with the learned potential PET-MAD choosing the steps (14 atoms): 49 s on 8 vCPUs (AMD EPYC).", "r²SCAN+rVV10 single point of a molecule in our DFT code, with a search for lower electronic states (14 atoms): 30 s on 8 vCPUs (AMD EPYC).", "r²SCAN+rVV10 search for saddles and their ends in our DFT code, with the learned potential PET-MAD choosing the steps (308 atoms): 28,651 s on 32 vCPUs (Intel Xeon).", "r²SCAN+rVV10 relaxation in our DFT code, with the learned potential PET-MAD choosing the steps, 6 runs (308 atoms): 147 to 5,402 s each on 32 vCPUs (AMD EPYC, Intel Xeon).", "search for the lowest product with the learned potential PET-MAD and D3(BJ) (308 atoms): 1,167 s on 16 vCPUs (Intel Xeon).", "rev-vdW-DF2 single point in our DFT code, with a search for lower electronic states, 2 runs (294 to 308 atoms): 193 to 265 s each on 32 vCPUs (AMD EPYC, Intel Xeon Platinum 8488C).", "RPBE single point in our DFT code, with a search for lower electronic states, 2 runs (294 to 308 atoms): 296 to 438 s each on 16 vCPUs (AMD EPYC, AMD EPYC 9755).", "HSE06-D3(BJ) single point in our DFT code, with a search for lower electronic states (308 atoms): 60 s on one H100.", "ωB97M-V single point in our DFT code, with a search for lower electronic states (308 atoms): 255 s on one H100.", "rev-vdW-DF2 single point of a molecule in our DFT code, with a search for lower electronic states (14 atoms): 22 s on 8 vCPUs (AMD EPYC).", "RPBE single point of a molecule in our DFT code, with a search for lower electronic states (14 atoms): 12 s on 8 vCPUs (AMD EPYC).", "HSE06-D3(BJ) single point of a molecule in our DFT code, with a search for lower electronic states (14 atoms): 49 s on 8 vCPUs (Intel Xeon).", "HSE06-D3(BJ) single point in our DFT code, with a search for lower electronic states (294 atoms): 47 s on one H200.", "rev-vdW-DF2 single points on 4 structures in our DFT code, with a search for lower electronic states (308 atoms): 1,508 s on 32 vCPUs (Intel Xeon).", "RPBE single points on 4 structures in our DFT code, with a search for lower electronic states (308 atoms): 1,431 s on 32 vCPUs (Intel Xeon).", "HSE06-D3(BJ) single points on 4 structures in our DFT code, with a search for lower electronic states (308 atoms): 12,832 s on 32 vCPUs (Intel Xeon).", "r²SCAN+rVV10 force constants by finite differences in our DFT code, 4 runs (294 to 308 atoms): 2,766 to 4,592 s each on 16 vCPUs (AMD EPYC).", "r²SCAN+rVV10 force constants by finite differences in our DFT code (14 atoms): 443 s on 8 vCPUs (Intel Xeon).", "r²SCAN+rVV10 force constants by finite differences in our DFT code (308 atoms): 11,916 s on 32 vCPUs (Intel Xeon)."]}